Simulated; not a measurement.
{"material": "amorphous As₂₁Se₇₉", "nominal_atomic_percent": {"As": 21.0, "Se": 79.0}, "how_its_cells_were_made": "A learned potential (a NEP) cooled 6 melts of about 100 atoms (starting temperature 1200 K) at 0.7 K/ps, under 0.3 GPa, and another, PET-MAD, annealed them. VASP, in r²SCAN+rVV10 without spin, then relaxed each glass's atoms and volume at 0 K. The melts were cooled under a load, which was chosen to bring six trial glasses near their measured densities. So fast a quench leaves more disorder than a real glass has, and the composition may really crystallise or unmix.", "cell": "Number 4 of 6. One cell's values scatter about the glass's.", "atoms_in_the_cell": {"As": 20, "Se": 77}, "structure": {"method": "A learned potential's quench, last relaxed in r²SCAN+rVV10 by our DFT code.", "cubic_cell_side_angstrom": 14.321, "positions_angstrom": {"As": [[13.47, 8.24, 7.56], [6.2, 1.21, 8.24], [2.42, 10.11, 8.87], [6.94, 5.19, 7.51], [12.57, 12.02, 6.62], [5.73, 13.04, 5.82], [12.45, 0.69, 5.03], [3.96, 12.86, 1.2], [8.62, 5.14, 4.32], [10.68, 11.02, 5.25], [5.09, 8.35, 10.47], [11.31, 9.68, 2.24], [9.53, 11.98, 12.2], [5.17, 10.31, 3.65], [1.83, 12.4, 11.73], [6.07, 11.8, 12.92], [8.98, 3.83, 11.78], [10.78, 4.56, 1.76], [13.46, 12.66, 13.92], [11.89, 10.31, 9.71]], "Se": [[10.97, 11.96, 3.07], [12.81, 4.8, 11.88], [6.18, 8.14, 4.16], [7.14, 10.93, 0.65], [5.32, 4.45, 1.18], [11.82, 4.59, 9.79], [7.53, 11.24, 11.07], [12.51, 2.9, 1.35], [14.28, 13.87, 11.99], [10.64, 6.66, 13.41], [6.27, 5.13, 13.41], [14.02, 13.2, 5.08], [14.11, 2.79, 12.14], [3.45, 13.71, 3.41], [7.61, 14.0, 6.98], [3.87, 10.21, 5.75], [8.29, 8.3, 3.19], [10.97, 10.06, 11.95], [8.12, 2.29, 2.62], [10.06, 11.46, 8.71], [4.4, 13.96, 8.69], [11.0, 13.84, 6.63], [0.69, 6.99, 13.61], [1.49, 12.26, 9.34], [13.56, 0.89, 8.55], [6.02, 2.26, 1.51], [2.23, 4.61, 7.09], [1.63, 6.57, 1.29], [4.33, 5.64, 12.2], [1.74, 11.89, 1.68], [8.92, 6.11, 6.51], [1.85, 2.78, 2.46], [1.76, 9.87, 4.88], [3.88, 5.45, 8.52], [13.93, 2.75, 3.24], [3.12, 4.4, 3.58], [1.79, 3.36, 13.12], [11.53, 8.86, 4.48], [3.33, 9.4, 13.73], [0.69, 7.09, 9.02], [3.63, 14.09, 11.99], [7.13, 13.97, 13.4], [10.38, 13.24, 10.28], [5.26, 0.59, 4.37], [8.96, 8.31, 13.81], [13.28, 6.11, 6.5], [7.52, 0.79, 10.2], [11.18, 0.92, 12.32], [7.46, 8.22, 10.0], [7.48, 5.87, 9.79], [13.23, 2.31, 6.68], [5.48, 8.73, 12.87], [5.21, 6.82, 7.12], [4.6, 10.61, 9.8], [3.48, 3.58, 11.45], [13.75, 9.55, 1.87], [11.35, 8.18, 8.69], [7.66, 7.26, 1.11], [7.06, 11.64, 4.34], [7.82, 2.88, 4.87], [6.86, 2.67, 11.48], [11.83, 6.62, 1.1], [10.22, 2.83, 9.97], [2.06, 7.45, 4.86], [1.4, 8.72, 10.58], [3.44, 3.22, 5.64], [11.37, 13.81, 14.25], [0.2, 13.65, 1.5], [3.21, 0.42, 14.2], [2.75, 0.88, 7.56], [14.1, 9.28, 13.93], [1.31, 1.67, 9.28], [9.93, 2.47, 13.61], [11.0, 4.72, 4.13], [3.25, 8.46, 1.47], [7.35, 13.22, 1.35], [14.28, 6.63, 4.39]]}}, "density": {"method": "The volume that VASP's r²SCAN+rVV10 gave after the learned potential's quench.", "known_error": "It was about 4% under the measured density in 32 chalcogenide glasses and films.", "g_per_cm3": 4.28}, "thermal_conductivity": {"method": "Calculated by the harmonic theory of Allen and Feldman, in r²SCAN+rVV10 without spin, by our plane-wave PAW DFT code. That relaxed the cell's atoms again at its volume, to 0.003 eV/Å, and found its force constants by perturbation theory, at 300 eV and Γ. They were interpolated to 4×4×4 wavevectors, with the long-ranged forces of the Born charges. A mode's diffusivity sums its couplings to the others by the heat flux, and we gave that sum's delta function a Gaussian's standard deviation of 0.36 meV, which is four spacings of the lower half of the modes. The modes have Bose–Einstein statistics, and the structure is frozen at every temperature. Anharmonicity, the long free paths of sound waves, any electrons' heat and a film's interfaces are left out.", "known_error": "It usually reads low, and it failed its check on changes. For about 35 chalcogenide glasses and films at room temperature, it gave a median of about 0.75 of the measured value, and 0.6 to 1.15 for eight in ten. Most bulk selenides read about 0.7, as did Ge₂Sb₂Te₅, the best-measured film, while one laboratory's films and two Te-rich glasses mostly read high. It followed the changes among bulk Ge–Ga–Se glasses, but among like tellurides it did worse than assuming none. Other temperatures are unchecked, and many such glasses soften or crystallise below 600 K.", "at_300_k_w_per_m_k": 0.139, "along_x_y_and_z_at_300_k_w_per_m_k": [0.151, 0.125, 0.141], "by_temperature_w_per_m_k": {"100 K": 0.126, "150 K": 0.133, "200 K": 0.136, "250 K": 0.138, "300 K": 0.139, "400 K": 0.14, "500 K": 0.14, "600 K": 0.14}}, "dielectric_response": {"method": "Perturbation theory in r²SCAN+rVV10 by our DFT code, on one shifted k-point, with the ions' part from the harmonic modes at Γ. One soft mode can dominate that part in a cell.", "known_error": "These weren't checked against measurements, and defect levels in a quenched cell's gap can inflate them. In 99 chalcogenide cells the electronic constant was a median 6% above that of a method in VASP, and the static one 9%.", "electronic_dielectric_constant": 7.7, "static_dielectric_constant": 9.73, "mean_born_charges_e": {"As": 1.63, "Se": -0.42}}, "run_times": ["r²SCAN+rVV10 relaxation, perturbation theory with a field and Allen–Feldman sums in our DFT code (97 atoms): 930 s on 16 vCPUs (AMD EPYC)."]}